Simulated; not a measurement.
{"film": "amorphous In–Ga–Zn oxide (In:Ga:Zn = 5:1:6)", "defect": "one added H", "method": "Plane-wave PAW DFT in VASP 6.6.1, with the potentials In_d, Ga_d_GW, Zn, O and H, at 450 eV, in a periodic amorphous cell of about 72 metal atoms, made self-consistent at the one k-point (¼, ¼, ¼). Each run begins with a rough one in PBEsol, which in a charged cell gives a BRMIX warning, as it starts from neutral atoms. Every run is a single point at a structure that r²SCAN relaxed in our DFT code, in a cell that a learned potential had quenched. A defect's structure is a minimum from a search about one site. It needn't be the lowest there, nor its charge the stable one. The cell has one defect for about 100 O, and a uniform background cancels any charge. Its O are matched to the perfect film's by the least movement, which also names any vacant site, and a distance from the defect is from the nearest of that site and its H. The O K edge is the absorption of X-rays by one O's 1s electron, in the dipole approximation, as the mean of three polarisations. The cell is made self-consistent, without spin, with a whole 1s electron or half of one taken from that O and from the cell, in the meta-GGA r²SCAN or LAK. With that density held, the empty levels are found at four special k-points. A line's energy is its level, plus the cost in total energy of the whole hole in the same functional, plus one constant for each method, which puts crystalline ZnO's highest peak at 537.6 eV, the median of seven published spectra, which span 1.1 eV. Lines are Gaussians, 1 eV wide at half height, and there are no vibrations or excitations of a second electron. Everything is for 528 to 548 eV. The edge is where the cross-section first reaches 0.25 Mb, the mean energy is weighted by it, and a peak is a maximum that stands out by 3% of the highest. An initial-state shift is the depth of r²SCAN's 1s level with no hole, less the mean in the perfect cell. For that, the levels of the half of the atoms that lie furthest from the defect are aligned with the perfect cell's. The O is the hydroxyl's, or at a vacancy the one within 4 Å whose level the vacancy changes most, up or down. It's compared with the O at the same site of the perfect film. A film's spectrum would be the mean over all its O. The initial-state shifts aren't corrected for the charged defect's periodic images or background. In, Ga and Zn count as bonded to O within 2.65, 2.35 and 2.5 Å, and to H within 2.45, 2.2 and 2.25, and H to O within 1.3.", "film's_making": "The film is modelled by 7 cubic, periodic and stoichiometric cells of 162 atoms, with no surface and no hydrogen of their own. A learned potential cooled each from a melt, at 10 K/ps from 1,900 to 700 K, at no pressure. 1 more of this film's cells was dropped for beginning to crystallise. r²SCAN relaxed the cells to zero pressure, though a cube keeps a shear stress of about 1 GPa, and aged them: it put a vacancy (neutral, and +2) or a proton at each O, or a hydride beside each metal atom, relaxed, undid that and relaxed again, and kept any form that was over 0.04 eV lower with no O–O or metal–metal bond. A wider search can still find lower ones. A sputtered or ALD film isn't made so, and its structure may differ.", "known_errors": "At three sites in r²SCAN with a whole hole, a 3×3×3 mesh in place of the four k-points changed the cross-section by 1% on average, and moved the edge and peaks by at most 0.1 eV, though a faint peak can come or go. No larger cell was tried, and no second code has repeated a spectrum.", "lab_check": "Six measured peaks of crystalline β-Ga₂O₃, In₂O₃ and Mg(OH)₂ were compared with our nearest ones. On the scale that we had fixed beforehand, from the highest peaks of ZnO and MgO, r²SCAN's with a whole hole were 1.0 eV off on average, or 30% of the peaks' spacing, which misses our bar of 15%. That matched different peaks of MgO, so after seeing the spectra we set the scale here on ZnO alone. On it the miss is 0.5 eV (15%) with a whole hole in either functional, which is no fresh test. Half a hole does as well on the oxides, but gives no separate first peak in the hydroxide. The heights weren't checked, and we found no measured spectrum of a film like these or of a defect.", "series": "O K edges: added H atoms in amorphous In–Ga–Zn oxide (In:Ga:Zn = 5:1:6)", "cell": {"name": "cell 2, site 145", "atoms_with_no_defect": "In30 Ga6 Zn36 O90", "side_Å": 12.76, "film's_density_g/cm³": 6.14}, "charge": "+1", "hydrogen_is": "a hydroxyl", "atoms_within_4_Å_of_the_defect_or_described_below,_by_their_numbers_in_this_cell,_xyz_in_Å": "H 162: 0.00 0.00 0.00; O 145: -0.78 -0.22 0.54; O 103: 1.31 0.76 -1.89; O 141: -0.26 -1.97 -1.72; In 3: -0.32 0.18 2.60; In 2: -2.00 -1.61 -0.64; In 23: -2.02 1.72 -0.01; O 79: 1.66 0.51 2.06; In 8: 1.75 -1.34 -1.75; O 102: -0.78 2.25 1.59; O 118: -2.47 0.39 -1.48; Zn 46: 1.78 2.66 -1.29; Zn 39: 2.96 -0.90 1.61; O 150: 3.38 -0.97 -0.33; In 17: 1.36 2.63 1.96; O 115: -1.62 -3.23 0.82; O 119: -0.26 -1.92 3.21; Ga 33: 0.66 0.83 -3.64; O 78: -3.67 -1.27 0.66", "about_this_form": ["A wider search in r²SCAN has since found a lower form at this site and charge.", "The film doesn't go back once this defect is undone, so its changes include a lasting rearrangement."], "O": "atom 145", "is": "a hydroxyl's O", "neighbours_(and_how_many_O_each_metal_has)": "In at 2.15 Å (6 O), In at 2.19 Å (6 O), In at 2.37 Å (5 O); H at 0.971 Å", "from_the_defect_Å": 0.97, "in_the_perfect_film": "In at 2.14 Å (6 O), In at 2.20 Å (5 O), In at 2.21 Å (6 O)", "moved_from_there_Å": 0.72, "initial-state_shift_in_r²SCAN_eV": 0.91, "of_which_the_change_from_the_perfect_film_eV": 1.26, "absorption_in_the_perfect_film": {"cross-section_in_Mb_at_every_0.5_eV_from_528_eV": {"r²SCAN, whole hole": "0.00 0.00 0.00 0.00 0.02 0.08 0.21 0.41 0.68 0.94 1.03 0.89 0.63 0.48 0.44 0.46 0.57 0.74 0.94 1.00 0.82 0.66 0.60 0.57 0.55 0.52 0.46 0.37 0.27 0.20 0.21 0.25 0.26 0.28 0.30 0.33 0.35 0.34 0.39 0.43 0.42", "r²SCAN, half a hole": "0.00 0.00 0.01 0.03 0.07 0.16 0.29 0.47 0.71 0.97 1.12 1.00 0.72 0.54 0.50 0.57 0.68 0.81 1.03 1.13 1.02 0.89 0.82 0.78 0.74 0.69 0.61 0.45 0.31 0.28 0.30 0.30 0.30 0.31 0.33 0.35 0.35 0.40 0.46 0.46 0.47", "LAK, whole hole": "0.00 0.00 0.00 0.01 0.02 0.09 0.22 0.43 0.69 0.92 0.99 0.86 0.63 0.49 0.43 0.45 0.55 0.70 0.89 0.95 0.79 0.64 0.58 0.55 0.53 0.50 0.45 0.38 0.29 0.21 0.21 0.25 0.27 0.28 0.30 0.34 0.34 0.33 0.38 0.42 0.41"}, "peaks_in_eV_(and_Mb)": {"r²SCAN, whole hole": "532.9 (1.03), 537.3 (1.01)", "r²SCAN, half a hole": "533.0 (1.12), 537.4 (1.13)", "LAK, whole hole": "532.9 (0.99), 537.3 (0.96)"}, "edge_eV": {"r²SCAN, whole hole": 531.12, "r²SCAN, half a hole": 530.85, "LAK, whole hole": 531.08}, "mean_energy_eV": {"r²SCAN, whole hole": 538.06, "r²SCAN, half a hole": 538.1, "LAK, whole hole": 538.07}}, "absorption_with_the_defect": {"cross-section_in_Mb_at_every_0.5_eV_from_528_eV": {"r²SCAN, whole hole": "0.00 0.00 0.00 0.00 0.00 0.00 0.00 0.00 0.02 0.07 0.17 0.37 0.62 0.80 1.02 1.13 1.07 1.03 0.90 0.76 0.75 0.74 0.80 0.92 0.87 0.76 0.70 0.62 0.54 0.51 0.53 0.54 0.48 0.41 0.38 0.35 0.32 0.28 0.29 0.33 0.36", "r²SCAN, half a hole": "0.00 0.00 0.00 0.00 0.00 0.00 0.00 0.01 0.03 0.07 0.16 0.27 0.39 0.52 0.66 0.82 0.86 0.85 0.84 0.87 0.94 0.97 1.03 1.07 1.06 1.04 0.97 0.84 0.71 0.70 0.74 0.70 0.60 0.53 0.51 0.45 0.37 0.34 0.37 0.40 0.39", "LAK, whole hole": "0.00 0.00 0.00 0.00 0.00 0.00 0.00 0.00 0.03 0.09 0.19 0.41 0.65 0.81 0.99 1.09 1.06 1.03 0.89 0.72 0.70 0.70 0.71 0.85 0.87 0.76 0.69 0.62 0.54 0.49 0.51 0.52 0.48 0.41 0.37 0.35 0.32 0.29 0.28 0.31 0.35"}, "peaks_in_eV_(and_Mb)": {"r²SCAN, whole hole": "535.5 (1.13), 539.6 (0.93), 543.3 (0.54)", "r²SCAN, half a hole": "539.5 (1.07), 543.1 (0.74)", "LAK, whole hole": "535.5 (1.09), 539.8 (0.89), 543.4 (0.53)"}, "edge_eV": {"r²SCAN, whole hole": 533.24, "r²SCAN, half a hole": 533.4, "LAK, whole hole": 533.16}, "mean_energy_eV": {"r²SCAN, whole hole": 539.29, "r²SCAN, half a hole": 540.01, "LAK, whole hole": 539.25}}, "change_from_the_perfect_film_eV": {"edge": {"r²SCAN, whole hole": 2.12, "r²SCAN, half a hole": 2.55, "LAK, whole hole": 2.08}, "mean energy": {"r²SCAN, whole hole": 1.23, "r²SCAN, half a hole": 1.92, "LAK, whole hole": 1.18}}, "run_times": ["r²SCAN ground state, with core levels and field gradients, in VASP, 2 runs (162 to 163 atoms): 574 to 599 s each on 16 vCPUs (AMD EPYC).", "r²SCAN single point with a core hole, and its absorption at that density, in VASP, 2 runs (162 to 163 atoms): 1,301 to 1,888 s each on 16 vCPUs (AMD EPYC).", "r²SCAN single point with half a core hole, and its absorption at that density, in VASP, 2 runs (162 to 163 atoms): 1,884 to 1,913 s each on 16 vCPUs (Intel Xeon).", "LAK single point with a core hole, and its absorption at that density, in VASP, 2 runs (162 to 163 atoms): 1,871 to 2,324 s each on 16 vCPUs (AMD EPYC, Intel Xeon).", "LAK ground state, with core levels and field gradients, in VASP, 2 runs (162 to 163 atoms): 496 to 936 s each on 16 vCPUs (AMD EPYC)."]}